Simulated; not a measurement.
{"formula": "Ag2GeF7", "space_group": "C2/c", "property": "lattice thermal conductivity", "of": {"temperature_K": 300}, "method": {"name": "harmonic phonons by finite displacements in r²SCAN", "program": "Our DFT code for the forces and phonopy 4.13 for the interpolation, with our own scripts for the force constants and sums", "known_error": "In our tests of r²SCAN, 11 of 136 crystals with a measured structure had an imaginary mode, and in 7 crystals whose lowest mode was at 20i to 73i cm⁻¹, VASP's lay within 9 cm⁻¹ of it."}, "notes": ["The remaining notes are on the crystal's structure and ground state.", "r²SCAN can choose the wrong magnetic order, or give one to a crystal that really has none."], "caution": "Some of these results are doubtful; see the notes after them.", "structure": {"cell": {"a": 9.23, "b": 8.053, "c": 9.446, "beta": 113.19}, "sites": [["Ag", "8f", 0.116, 0.1781, 0.1255], ["Ge", "4e", 0, 0.8117, 0.25], ["F", "4e", 0, 0.2857, 0.25], ["F", "8f", 0.0865, 0.026, 0.8951], ["F", "8f", 0.0986, 0.3388, 0.895], ["F", "8f", 0.1682, 0.179, 0.6989]], "relaxed_in": "r²SCAN", "starting_structure": "a calculated one from the Alexandria database"}, "values": {"conductivity_W_per_m_K": null}, "ground_state": {"method": "r²SCAN", "program": "our DFT code", "energy_above_hull_meV_per_atom": 63, "magnetic_order": "antiferromagnetic", "kind_of_order_is_decided_in_this_method": false}, "notes_on_the_results": {"notes": ["No conductivity was calculated, since the Boltzmann equation needs every phonon to be real.", "There are imaginary modes at 6 of the 6 wavevectors that were calculated. The lowest calculated mode is 30i cm⁻¹ at Γ. It has 83% of its kinetic energy on F and 14% on Ag. F moves furthest. So the crystal would distort at 0 K, unless zero-point motion prevents it. Heat can make such a structure stable, which harmonic phonons can't show.", "The remaining notes are on the crystal's structure and ground state.", "The crystal's relaxation moved far from the starting structure.", "The magnetic order is undecided, since the lowest states are too close to rank with confidence.", "The gap depends on the order: in r²SCAN and on the same k-points, another state, with a net moment of 1.0 μB per formula unit, has a gap that is 0.12 eV narrower.", "Where a spin is spread over several atoms, as here, the gap in r²SCAN was typically about half of HSE06's in our tests."]}, "run_times": {"this_property": ["Our DFT code, r²SCAN single point, 139 runs (spin-polarised): from 43 s (20 atoms, 240 k-points) to 4.5 min (40 atoms, 120 k-points) on 16 vCPUs (AMD EPYC), summing to 6.5 h.", "Our DFT code, PBEsol+U single point, 4 runs (20 atoms, spin-polarised): from 14 s (18 k-points, light settings) to 21 s (32 k-points) on 4 vCPUs (AMD EPYC), summing to 67 s.", "Our DFT code, PBEsol+U single point (20 atoms, 128 k-points, spin-polarised): 32 s on 16 vCPUs (AMD EPYC).", "Our DFT code, PBEsol+U search for the lowest filling of the orbitals, 2 runs (20 atoms, 9 k-points, spin-polarised, light settings): 15 to 17 s each on 4 vCPUs (AMD EPYC).", "Our DFT code, PBEsol+U relaxation (20 atoms, 75 k-points, spin-polarised, 11 steps): 69 s on 16 vCPUs (AMD EPYC).", "Our DFT code, PBEsol+U single point with band energies, 2 runs (20 atoms, 128 k-points, spin-polarised): 31 s (bands at 34 k-points) and 54 s (bands at 133 k-points) on 16 vCPUs (AMD EPYC).", "Our DFT code, PBEsol+U DFPT permittivity and Born charges with their ground state (20 atoms, 128 k-points, 256-point k-mesh for the field's response in a reduced basis, spin-polarised): 6.8 min on 32 vCPUs (AMD EPYC).", "phonopy, phonon spectrum and thermal properties from given force constants (20 atoms): 8 s on 4 vCPUs (AMD EPYC).", "phonopy, phonon density of states from given force constants (20 atoms): 4 s on 4 vCPUs (AMD EPYC).", "Together these used 108 vCPU-hours."]}}